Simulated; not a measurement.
{"formula": "YNiB4", "space_group": "I4/mmm", "property": "electric field gradients and quadrupole couplings", "method": {"name": "r²SCAN", "program": "our DFT code", "known_error": "In our tests on 74 crystals, 83 quadrupole couplings of various elements lay typically 10% from the measured ones, and within 25% four times in five, though small ones can be far off."}, "notes": ["The gradients are for atoms at rest. Vzz is the tensor's principal value of largest size. A coupling is the size of eQVzz/h, for the isotope's tabulated quadrupole moment Q (Stone, IAEA, INDC(NDS)-0833, 2021). A site's number counts its element's sites in the structure's order.", "The gradient at Ni is less sure than the known error says. In our repeats of gradients over 0.3 × 10²¹ V/m² that passed our other checks, our DFT code's and VASP's sizes differed by over a quarter at 17 of 48 sites of Ni and 12 of 44 of Ir, against 4% of all others."], "caution": "Some of these results are doubtful; see the notes after them.", "structure": {"cell": {"a": 7.511, "c": 8.508}, "sites": [["Y", "4d", 0, 0.5, 0.25], ["Y", "4e", 0, 0, 0.2962], ["Ni", "8i", 0.2274, 0, 0], ["B", "16l", 0.2237, 0.3881, 0], ["B", "16m", 0.233, 0.233, 0.1524]], "relaxed_in": "r²SCAN", "starting_structure": "a calculated one from the Materials Project"}, "values": {"sites": {"Y1": {"Vzz_1e21_V_per_m2": 0.03}, "Y2": {"Vzz_1e21_V_per_m2": -3.85, "asymmetry": 0.0}, "Ni": {"Vzz_1e21_V_per_m2": -3.46, "asymmetry": 0.79, "isotope": "61Ni", "quadrupole_coupling_size_MHz": 13.6, "highest_NQR_line_MHz": 7.45}, "B1": {"Vzz_1e21_V_per_m2": -0.83, "asymmetry": 0.58, "Vzz_axis": "at right angles to c (towards a neighbouring B)", "isotope": "11B", "quadrupole_coupling_size_MHz": 0.815, "highest_NQR_line_MHz": 0.43}, "B2": {"Vzz_1e21_V_per_m2": -1.01, "asymmetry": 0.44, "Vzz_axis": "at 21° to its shortest bond (to B)", "isotope": "11B", "quadrupole_coupling_size_MHz": 0.988, "highest_NQR_line_MHz": 0.51}}}, "ground_state": {"method": "r²SCAN", "program": "our DFT code", "energy_above_hull_meV_per_atom": 0, "magnetic_order": "none"}, "notes_on_the_results": {"notes": ["By Löwdin's projections, B1's p orbital along the axis of Vzz holds 0.91 electrons, and the two across it 0.84 each on average; B2's p orbital along the axis of Vzz holds 0.89 electrons, and the two across it 0.88 each on average. These counts move charge from anions to cations, so they compare only between sites with like neighbours, and to about 0.03 electron. So small an imbalance says little about the gradient.", "At Y1, Y2 and Ni, a coarser mesh of k-points may change the gradient by up to a quarter, or by 0.04 × 10²¹ V/m² where it is small.", "At Y1 the asymmetry comes out as 0.00. Only Vzz is given as a value, and it shows only that the gradient is near zero, since in a metal so small a one may be mostly the k-mesh's noise."]}, "run_times": {"this_property": ["Our DFT code, r²SCAN single point with electric field gradients, 2 runs (24 atoms): 9 s (864 k-points) and 9 s (384 k-points) on 16 vCPUs.", "Our DFT code, r²SCAN single point (24 atoms, 384 k-points): 12 s on 16 vCPUs (AMD EPYC).", "Together these used 8.0 vCPU-minutes."]}}